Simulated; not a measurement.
{"series": "The residual resistivity of TiN (rock salt) with F on sites of N", "what_changes": "their number", "about": "These values are gathered from the members' own records, and the series may have further members that aren't given here. A pair of members is compared in the methods that have both. The methods disagree on it if two put it in opposite orders, each by more than any stated margin, and it's otherwise too close to tell if one is within that margin. Signs are counted likewise. A percentage is null where the mean size is within the margin. Agreement between methods doesn't show that they're right.", "quantities": [{"quantity": "the residual resistivity, in µΩ·cm", "methods_and_checks": ["The Kubo–Greenwood formula on plane-wave DFT in VASP, with our own extrapolation from an added scattering rate η to none, in three random supercells of about 200 sites, with their atoms at rest after relaxations by a learned potential and then PBEsol. The cells' scatter leaves a value unsure by several per cent or more, in all the methods alike, so close members' order is unsure. We didn't calculate whether a crystal would hold so much disorder. We compared about 680 of our results with about 3 defects for each 100 sites, in PBEsol, with the dilute limit by another method and program, which they needn't match exactly. In hosts with ample carriers, about 530 defects with no spin gave a median of 0.99 times that limit, with four fifths between 0.78 and 1.22 times, and all between 0.3 and 2.5. Another 70 weak scatterers, whose limit is under 5 µΩ·cm, gave 0.8 to 2.3 times, and 34 that were run with spin 0.2 to 1.9. In semimetals and other hosts with few carriers, 46 gave 0.1 to 3.3 times. That leaves out the cases that we call unresolved and ten whose guests lay in another place, and no larger amount was compared. The functionals share these errors, so their spread is no bound on them. This method narrowly passed its lab check on crystals. r²SCAN (or PBEsol, for three with moments) was off by a factor of 1.32 on average, where our limit for passing is 1.35, against the measured residual resistivities of 21 crystals with 2 to 26% of vacancies or solutes. It gave 0.6 to 1.3 times the measured value, but 3.5 times for one nitride whose perfect crystal is unstable. It put in the right order all ten pairs that differ only in amount, and whose measured values differ by over 20%. None had interstitials or exchanged atoms, and none was of NiAl, TiN, Ru, Mo, Rh or Ir."], "members": [{"member": "2.9 for each 100 of all its sites, which is 6% of its N sites", "r²SCAN": 34.3, "PBEsol": 34.9, "LDA": 35.1}, {"member": "12.0 for each 100 of all its sites, which is 24% of its N sites", "r²SCAN": 111.0, "PBEsol": 110.0, "LDA": 110.0}], "agreement": {"margin": 2.0, "all methods": {"on_each_member's_sign": {"agree": 2, "disagree": 0}, "on_each_pair's_order": {"agree": 1, "disagree": 0}}, "PBEsol against r²SCAN": {"on_each_member's_sign": {"agree": 2, "disagree": 0}, "on_each_pair's_order": {"agree": 1, "disagree": 0}, "mean_difference": -0.2, "mean_absolute_difference_as_percent_of_the_mean_size": 1.1, "mean_absolute_difference_in_changes_between_members_as_percent_of_their_mean_size": 2.1}, "LDA against r²SCAN": {"on_each_member's_sign": {"agree": 2, "disagree": 0}, "on_each_pair's_order": {"agree": 1, "disagree": 0}, "mean_difference": -0.1, "mean_absolute_difference_as_percent_of_the_mean_size": 1.2, "mean_absolute_difference_in_changes_between_members_as_percent_of_their_mean_size": 2.3}}}]}